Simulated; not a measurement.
{"formula": "Zr3TiO8", "space_group": "I-42m", "property": "Bader charges", "method": {"name": "r²SCAN, with Bader's analysis of the density", "program": "our DFT code", "known_error": "In our tests on over 100 crystals, our DFT code's and VASP's mean charges of an element differed by 0.01 e in the median, and by about 0.3 e at most, in perchlorates, where our DFT code's match a calculation with all the electrons."}, "notes": ["A Bader charge is not an oxidation state: in a salt it's usually smaller, and in an alloy it also counts how the atoms share the space.", "Our own script averages the atoms' charges, and gives any maximum of the density on a bond between two like atoms of a non-metal or metalloid to those atoms.", "The remaining notes are on the crystal's structure and ground state.", "In a wide-gap oxide of Ti, V, Nb, Ta, Mo or W, the gap in r²SCAN is typically 0 to 15% below the measured edge of absorption, by our tests."], "structure": {"cell": {"a": 5.041, "c": 10.462}, "sites": [["Zr", "2a", 0, 0, 0], ["Zr", "4d", 0, 0.5, 0.25], ["Ti", "2b", 0, 0, 0.5], ["O", "8i", 0.2073, 0.2073, 0.1572], ["O", "8i", 0.2222, 0.2222, 0.4085]], "relaxed_in": "r²SCAN", "starting_structure": "a calculated one from the Materials Project"}, "values": {"mean_charges_e": {"Zr": 2.71, "Ti": 2.31, "O": -1.3}, "mean_basin_volumes_Å3": {"Zr": 9.8, "Ti": 7.3, "O": 12.0}}, "ground_state": {"method": "r²SCAN", "program": "our DFT code", "energy_above_hull_meV_per_atom": 22, "magnetic_order": "none"}, "run_times": {"this_property": ["Our DFT code, r²SCAN single point with Bader charges (12 atoms, 288 k-points): 21 s on 4 vCPUs (Intel Xeon)."]}}